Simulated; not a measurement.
{"formula": "KYP4O12", "space_group": "P2_1", "property": "orbital make-up of the electronic states", "method": {"name": "r²SCAN, with Löwdin's projections of the states", "program": "our DFT code", "known_error": "In our tests on 61 crystals, our DFT code and VASP agreed within 0.05 eV on a centre and 1 point on a share nine times in ten, but another choice of orbitals often changes a share by 10 to 60% of itself, and typically moves a centre by 0.1 eV, or by 0.3 for an early metal's d and 0.7 for a metal's p."}, "notes": ["Our DFT code projects the states on free atoms' orbitals, made orthogonal by Löwdin's method, and our own script averages over energy, so counts and shares are approximate.", "A shell's centre is the mean energy of the middle 80% of its filled states, over all its element's atoms, and its marks are the means around their 10% and 90% points. Its count includes its share of the bonds, so a formally empty shell has one too.", "Energies are from the valence-band top, and states are counted down to −12 eV, or −17 for K 3p. A shell may have gaps between its marks, so its centre is a mean and needn't be a level. Weight in a distant band can pull a mark far out, and the centre too.", "The shares of the highest filled and the lowest empty state are means over any states that are degenerate with them. Those within 0.3 eV can differ, since a flatter band nearby can outweigh that state.", "The d shell of Y is wide enough to take in part of the neighbours' states, so its weight in the filled states can be too high.", "The remaining notes are on the crystal's structure and ground state.", "The gap in r²SCAN is typically 20 to 30% too narrow, by our tests."], "caution": "Some of these results are doubtful; see the notes after them.", "structure": {"cell": {"a": 7.238, "b": 8.316, "c": 7.862, "beta": 91.64}, "sites": [["K", "2a", 0.233, -0.0131, 0.2804], ["Y", "2a", 0.2628, 0.3018, 0.7572], ["P", "2a", 0.0635, 0.9264, 0.905], ["P", "2a", 0.115, 0.5541, 0.401], ["P", "2a", 0.4014, 0.719, 0.9029], ["P", "2a", 0.4973, 0.4526, 0.3802], ["O", "2a", 0.0252, 0.709, 0.3532], ["O", "2a", 0.0355, 0.4136, 0.2793], ["O", "2a", 0.0751, 0.3984, 0.9618], ["O", "2a", 0.1103, 0.4977, 0.58], ["O", "2a", 0.18, 0.0725, 0.9281], ["O", "2a", 0.1889, 0.7692, 0.8913], ["O", "2a", 0.3235, 0.5659, 0.3421], ["O", "2a", 0.3337, 0.0548, 0.6151], ["O", "2a", 0.4137, 0.5563, 0.8265], ["O", "2a", 0.4648, 0.352, 0.5334], ["O", "2a", 0.4752, 0.7479, 0.0791], ["O", "2a", 0.4899, 0.3438, 0.2137]], "relaxed_in": "r²SCAN", "starting_structure": "a measured one from the Crystallography Open Database"}, "values": {"filled_shells": {"K 3p": {"electrons_per_atom": 6.0, "centre_eV": -10.77, "lower_mark_eV": -10.9, "upper_mark_eV": -10.7}, "Y 4d": {"electrons_per_atom": 1.1, "centre_eV": -3.69, "lower_mark_eV": -5.9, "upper_mark_eV": -1.2}, "P 3p": {"electrons_per_atom": 1.1, "centre_eV": -5.74, "lower_mark_eV": -10.3, "upper_mark_eV": -1.9}, "O 2p": {"electrons_per_atom": 5.0, "centre_eV": -2.89, "lower_mark_eV": -7.1, "upper_mark_eV": -0.6}}, "shares_within_0.3_eV_of_the_valence_band_top_percent": {"O 2p": 97, "P 3p": 1, "the rest": 2}, "shares_within_0.3_eV_of_the_conduction_band_bottom_percent": {"Y 4d": 8, "O 2p": 4, "P 3p": 1, "the rest": 87}, "shares_of_the_highest_filled_state_percent": {"O 2p": 98, "P 3p": 1, "the rest": 1}, "shares_of_the_lowest_empty_state_percent": {"Y 4d": 4, "O 2p": 3, "P 3p": 1, "the rest": 93}}, "ground_state": {"method": "r²SCAN", "program": "our DFT code", "energy_above_hull_meV_per_atom": 0, "magnetic_order": "none"}, "notes_on_the_results": {"notes": ["What a shell has below the lowest energy that is counted, as in the 2s bands of N, O and F, is left out, so its count can be short. That limit may run through a band here, so the marks and centres of P 3p may depend on it.", "The highest energy at which K 3p holds most of the states is −10.60 eV, with no empty range between that and the next filled states.", "The rest of the states lies in shells that aren't named, such as most elements' outer s, or in no orbital, as between the atoms. At the conduction-band bottom it is so large that the named shells are a poor description. Most metals' empty p shells aren't projected on, so their neighbours' counts and shares take in part of that weight."]}, "run_times": {"this_property": ["Our DFT code, r²SCAN single point with density of states (36 atoms, 48 k-points, 392-point k-mesh for the density of states): 3.3 min on 16 vCPUs (AMD EPYC)."]}}